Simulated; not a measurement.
{"formula": "K2PdSe10", "space_group": "Pbam", "property": "relaxed structure and ground state", "method": {"name": "r²SCAN0", "program": "dft", "in_general": "The crystal is relaxed with density functional theory in a plane-wave PAW code, using r²SCAN0, a hybrid of r²SCAN with a quarter of exact exchange, with spin. DFT starts from a learned potential's guess (PET-MAD or PET-OMat) where that lies near the starting structure, and from the starting structure too where the guess goes far. A few collinear magnetic orders are tried wherever a moment survives, and the relaxation keeps the starting symmetry unless such an order lowers it. All this is at 0 K, for perfectly ordered crystals, without zero-point energy, spin–orbit coupling, a Hubbard U or long-range dispersion forces. Here r²SCAN relaxes each crystal first and searches its magnetic orders. r²SCAN0 then relaxes it again on a coarser k-mesh, and its energy is corrected to the usual mesh by the change that r²SCAN shows between the two. In HSE06, where we tested it, that leaves an error of about 2 meV per atom in an insulator, and up to 20 in a metal. Where both functionals give a crystal no moments and a gap of over 0.15 eV, and r²SCAN shows that the coarser mesh displaces its structure, that is corrected in the same way.", "caveats": ["r²SCAN0 is meant for wide gaps. In our tests, those that it put under 5 eV were 0.8 eV too wide on average."]}, "structure": {"cell": {"a": 8.503, "b": 16.769, "c": 11.066}, "sites": [["K", "4g", 0.2251, 0.1208, 0], ["K", "4h", 0.2448, 0.3867, 0.5], ["Pd", "4e", 0, 0, 0.251], ["Se", "4g", 0.1521, 0.4059, 0], ["Se", "4h", 0.183, 0.1747, 0.5], ["Se", "8i", 0.0334, 0.8564, 0.2289], ["Se", "8i", 0.1583, 0.647, 0.333], ["Se", "8i", 0.2107, 0.3259, 0.1664], ["Se", "8i", 0.2161, 0.5168, 0.2717]], "relaxed_in": "r²SCAN0", "starting_structure": "a measured one from the Crystallography Open Database", "before_relaxation": {"space_group": "Pbam", "cell": {"a": 8.293, "b": 16.432, "c": 10.987}, "sites": [["K", "4g", 0.2224, 0.1256, 0], ["K", "4h", 0.2329, 0.3881, 0.5], ["Pd", "4e", 0, 0, 0.2515], ["Se", "4g", 0.1464, 0.4106, 0], ["Se", "4h", 0.1729, 0.1763, 0.5], ["Se", "8i", 0.0353, 0.8535, 0.2322], ["Se", "8i", 0.1555, 0.6524, 0.3329], ["Se", "8i", 0.1992, 0.3249, 0.1666], ["Se", "8i", 0.2083, 0.5175, 0.2692]]}}, "values": {"volume_Å3_per_atom": 30.34, "density_g_per_cm3": 4.1, "formation_energy_eV_per_atom": -0.501, "band_gap_eV": 2.65, "least_direct_gap_eV": 2.65, "magnetic_order": "none"}, "measured": ["The calculation began from the structure of COD 8107492 (Kim, Zeitschrift für Kristallographie - New Crystal Structures, 2023, doi:10.1515/ncrs-2023-0081)."], "notes_on_the_results": {"notes": ["Relaxed K₂PdSe₁₀: space group Pbam, 52 atoms in the primitive cell, 30.34 Å³ per atom, 4.10 g/cm³", "Neighbours: K1 and K2 have 10 Se at 3.35 to 3.94 Å [2 more Se at 4.50 to 4.61 Å]. Pd has 4 Se at 2.44 Å [PdSe₄ square]. Se1, Se2, Se4 and Se5 have 2 Se at 2.33 to 2.34 Å (104 to 108° apart) and 2 K at 3.59 to 3.94 Å. Se3 and Se6 have 1 Se at 2.34 Å, 1 Pd at 2.44 Å (Se–Se–Pd 110 to 111°) and 2 K at 3.35 to 3.58 Å. The shortest K–Pd distance is 3.93 Å.", "DFT ends in this structure both from the starting structure and from a learned potential's guess. Those two relaxations were in r²SCAN, from whose result r²SCAN0 went on.", "Formation energy: −0.501 eV per atom, from bcc K (space group Im-3m), fcc Pd (space group Fm-3m, ferromagnetic in the lowest state that our search found in r²SCAN0, unlike the real metal) and trigonal Se (space group P3_121).", "Magnetism: no moments.", "r²SCAN had relaxed the crystal to 30.48 Å³ per atom.", "Band gap (r²SCAN0): 2.65 eV, direct, at Γ. On this structure r²SCAN's gap is 1.20 eV, and direct. r²SCAN0 is meant for wide gaps. In our tests, those that it put under 5 eV were 0.8 eV too wide on average."]}, "run_times": {"this_calculation": ["The learned potential PET-MAD, first guess at the structure, which DFT may not use (52 atoms): 24 s on 4 vCPUs (AMD EPYC).", "r²SCAN single point, 4 runs (52 atoms): from 33 s (36 k-points) to 72 s (32 k-points) on 16 vCPUs, summing to 3.4 min.", "r²SCAN single point (52 atoms, 4 k-points): 31 s on 4 vCPUs (AMD EPYC).", "r²SCAN relaxation, 2 runs (52 atoms): 45 s (4 k-points, 6 steps) and 60 s (8 k-points, 7 steps) on 16 vCPUs.", "r²SCAN0 relaxation (52 atoms, 4 k-points, 7 steps): 3.4 min on 32 vCPUs (AMD EPYC).", "r²SCAN single point with band energies, 2 runs (52 atoms, 8 k-points): 23 s (bands at 4 k-points) and 75 s (bands at 33 k-points) on 16 vCPUs (AMD EPYC).", "r²SCAN0 single point (52 atoms, 4 k-points): 65 s on 32 vCPUs (Intel Xeon).", "Together these used 4.2 vCPU-hours."]}}